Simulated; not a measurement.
{"formula": "HfZrO4", "space_group": "Cmmm", "property": "a dopant's or impurity's charge states, levels and formation energy", "of": {"defect": "Pb on Zr's site"}, "series": ["Guests on Zr's site in HfZrO4 (Cmmm)", "Pb on Zr's site in different crystals"], "results": {"r²SCAN": {"method": {"name": "r²SCAN supercell at one k-point, searched from several starting structures in PBEsol, corrected for its size, and set against HSE06's band edges, with the energies of the states that are stable or nearly so from a larger supercell of 144 atoms", "program": "VASP 6.6.1 for the supercells and the alignment of the band edges, and our DFT code for the host's permittivities, gap in HSE06 and competing phases, with our own scripts for the search, the relaxations and the size correction", "known_error": "As it's run here, against 16 measured levels of s and p elements on a site (12 in Si or Ge), this method was 0.09 eV off on average, or 7% of the gap (34% at worst), where guessing mid-gap is 31% off. That passed our mark. It gave no value for 2 more. The tests of the method as it's run here weren't blind: the calculation, and our rules for which values count, were refined after results on those cases had been seen, though nothing was fitted to them. Formation energies were checked only for 8 interstitial 3d metals in Si, and were 0.43 eV (16%) from measured ones on average, and mostly too low.", "formation_energies": "They are VASP's, all lowered by 0.05 eV, which is our DFT code's difference from it on single points at a charge of 0, each with its own elements. That is because VASP's PAW files here are lighter. At a charge of −2 the shifted energy still lies about 0.15 eV below our DFT code's."}, "values": {"host_band_gap_in_HSE06_eV": 5.3, "stable_charges": [0, -2], "transition_levels": [{"charges": "0/-2", "above_valence_band_eV": 2.9, "below_conduction_band_eV": 2.4}], "formation_energy_with_fermi_level_at_valence_band_top_eV": {"0": 0.79, "-1": 3.88, "-2": 6.59}, "formation_energy_with_fermi_level_in_mid_gap_eV": 0.79, "growth_for_these_energies": {"favours_the_defect": "most", "chemical_potentials_from_elements_at_0_K_eV": {"Pb": -1.39, "Zr": -9.04}, "in_equilibrium_with": ["the phases into which the crystal would decompose, in its place", "O₂ gas at 1000 K and 1 bar", "solid PbO from the Materials Project", "solid ZrO₂ from the Materials Project"]}}, "bader_charges": {"method": "Bader's partition of r²SCAN's density in our DFT code, on VASP's structures and spins, in units of e. They are usually much smaller than formal charges.", "by_the_cell's_charge": {"0": {"guest": 2.24, "atom_that_it_replaces": 2.72, "nearest_neighbours": [{"element": "O", "count": 6, "mean_charge": -1.29, "in_the_perfect_crystal": -1.36}]}, "−2": {"guest": 1.43, "atom_that_it_replaces": 2.72, "nearest_neighbours": [{"element": "O", "count": 6, "mean_charge": -1.32, "in_the_perfect_crystal": -1.36}]}}}, "second_code": {"method": "Our DFT code repeated the stable states in r²SCAN as single points on VASP's structures and spins, with its own PAW files and its own energies of the elements. It then searched each for a lower electronic state, with the spin free and the atoms held. The structures, the band edges, any change in a larger supercell and any hydrogen-like estimate are taken from the first calculation, so those aren't checked. For a localised carrier only the closed shell at its structure was repeated, since its energy is taken from that.", "levels_above_valence_band": {"(0/−2)": {"VASP_eV": 2.9, "dft_eV": 2.98, "difference_as_percent_of_the_gap": 1.5}}, "formation_energy_from_the_elements_in_mid_gap": {"VASP_eV": 8.49, "dft_eV": 8.44, "difference_as_percent": -0.6}, "search_by_charge": {"0": "It found no state more than 0.05 eV lower.", "−2": "It found no state more than 0.05 eV lower."}}, "g0w0": {"method": "Our DFT code ran G₀W₀ from r²SCAN, without spin–orbit coupling, on the host's own cell, with a k-mesh of 5×3×3, and on the defect's closed shells, with the supercell's 72 sites and one k-point. A closed shell's quasiparticle gives the level with the atoms held, and our own code corrects that for the cell's size, taking its charge as a point. VASP's energy of the relaxation that follows is added where an electron leaves, and subtracted where one arrives. A level that takes several electrons at once is the mean of its steps. These levels weren't converged in the cell's size or checked against measurements, and a d or f level can depend strongly on the functional from which G₀W₀ starts.", "host's_gap_eV": 5.73, "levels": {"(0/−2)": {"r²SCAN's_level_as_percent_of_HSE06's_gap": 55, "G₀W₀'s_level_above_its_valence_band_eV": 2.95, "as_percent_of_its_gap": 52, "steps": [{"from_charge": 0, "to_charge": -1, "G₀W₀'s_level_with_the_atoms_held_eV": 4.4, "r²SCAN's_relaxation_energy_eV": 1.16}, {"from_charge": -2, "to_charge": -1, "G₀W₀'s_level_with_the_atoms_held_eV": 1.78, "r²SCAN's_relaxation_energy_eV": 0.9, "change_in_a_larger_supercell_eV": -0.02}]}}}}, "HSE06": {"method": {"name": "HSE06 supercell at one k-point, with the atoms relaxed from where r²SCAN left them after a search in PBEsol, and corrected for its size, with r²SCAN's changes of energy in a larger supercell of 144 atoms", "program": "Our DFT code, after the semilocal runs in VASP 6.6.1, with our own scripts for the search, the relaxations and the size correction", "known_error": "As it's run here, against 18 measured levels of s and p elements on a site (13 in Si or Ge), this method was 0.08 eV off on average, or 9% of the gap (36% at worst), and mostly too high, where guessing mid-gap is 32% off. That passed our mark. The tests of the method as it's run here weren't blind: the calculation, and our rules for which values count, were refined after results on those cases had been seen, though nothing was fitted to them."}, "values": {"host_band_gap_eV": 5.36, "stable_charges": null, "transition_levels": [{"charges": "+1/0", "above_valence_band_eV": null, "below_conduction_band_eV": null}, {"charges": "0/-2", "above_valence_band_eV": 2.98, "below_conduction_band_eV": 2.38}]}}, "DD-RSH-CAM": {"method": {"name": "DD-RSH-CAM supercell at one k-point, with the atoms relaxed from where r²SCAN left them after a search in PBEsol, and corrected for its size, with r²SCAN's changes of energy in a larger supercell of 144 atoms", "program": "Our DFT code, after the semilocal runs in VASP 6.6.1, with our own scripts for the search, the relaxations and the size correction", "known_error": "As it's run here, against 16 measured levels of s and p elements on a site (13 in Si or Ge), this method was 0.10 eV off on average, or 10% of the gap (42% at worst), and mostly too high, where guessing mid-gap is 31% off. That passed our mark. It gave no value for 2 more. The tests of the method as it's run here weren't blind: the calculation, and our rules for which values count, were refined after results on those cases had been seen, though nothing was fitted to them."}, "values": {"host_band_gap_eV": 6.52, "stable_charges": null, "transition_levels": [{"charges": "+1/0", "above_valence_band_eV": null, "below_conduction_band_eV": null}, {"charges": "0/-2", "above_valence_band_eV": 3.77, "below_conduction_band_eV": 2.75}]}}}, "formation_energy_from_the_elements_in_mid_gap": {"about": "The guest comes from its element at 0 K, and any atom that it replaces returns to its own, so no compound limits their chemical potentials. The Fermi level is in the middle of HSE06's gap, and each method has its own lowest charge there. The elements have r²SCAN's structures and magnetic orders in each method, but for weak moments and moves worth under 0.05 eV, and any change that r²SCAN found in a larger supercell is added in each. Unless it's noted otherwise, the r²SCAN and rev-vdW-DF2 values are VASP's, shifted by our DFT code's difference from it on single points in r²SCAN. The HSE06 value comes from the same code and supercells as its levels, with no dispersion forces. The rev-vdW-DF2 value comes from single points in VASP on r²SCAN's structures and spins, at each charge within 0.5 eV of the lowest in r²SCAN. HSE06's and rev-vdW-DF2's formation energies haven't been checked against measurements.", "r²SCAN": {"program": "VASP, shifted towards our DFT code", "charge": 0, "energy_eV": 8.44}, "HSE06": {"no_value": "It isn't settled in this method."}, "rev-vdW-DF2": {"program": "VASP, shifted towards our DFT code", "charge": 0, "energy_eV": 8.22}, "agreement": {"on_the_sign": "they agree", "spread_eV": 0.22, "spread_as_percent_of_the_mean_size": 3}}, "explaining_quantities": {"about": "These are for the first supercell, and the charges that came out stable, except those whose energy is only an estimate. Each functional relaxes from the last one's structure, and stops once it's predicted to gain under 8 meV more (16 in r²SCAN, after its first step), so distances may be a few hundredths of an Å off its own minimum, or still the last one's. One k-point can split bonds that should be equal, by as much as 6% for a soft centre in a narrow gap, and so a splitting of that size doesn't show a real distortion. A guest's move off its site may be false too. Orbitals are Kohn–Sham ones at the supercell's one k-point, which misses the band edges, and count from that functional's own valence-band top with no correction for the cell's charge, so they aren't transition levels. The nearest atoms needn't all be bonded.", "host_band_edges_on_r²SCAN's_structure_with_the_mean_potentials_aligned": {"r²SCAN": {"valence_band_top_eV": 0.0, "conduction_band_bottom_eV": 4.17}, "HSE06": {"valence_band_top_eV": -0.7, "conduction_band_bottom_eV": 4.59}}, "host_static_permittivity_in_r²SCAN_principal_values": [27.3, 30.3, 32.2], "r²SCAN": {"moments_and_shares": "within VASP's atomic spheres", "nearest_atoms_of_the_replaced_atom_Å": {"O": [2.11, 2.11, 2.11, 2.11, 2.11, 2.11]}, "by_charge": {"+1": {"is_settled": false, "nearest_atoms_Å": {"O": [2.13, 2.13, 2.13, 2.14, 2.16, 2.26]}, "guest_off_its_site_Å": 0.09, "largest_move_of_a_host_atom_Å": 0.16, "percent_of_the_trapped_carrier_on_the_guest": 0}, "0": {"nearest_atoms_Å": {"O": [2.14, 2.14, 2.16, 2.16, 2.16, 2.17]}, "guest_off_its_site_Å": 0.0, "largest_move_of_a_host_atom_Å": 0.06, "the_cell's_moment_μB": 0, "highest_filled_orbital": {"eV": -0.14, "percent_on_the_guest": 0}, "lowest_empty_orbital": {"eV": 2.93, "percent_on_the_guest": 35}}, "-2": {"no_atom_moved_in_this_functional": true, "nearest_atoms_Å": {"O": [2.32, 2.32, 2.4, 2.4, 2.4, 2.41]}, "guest_off_its_site_Å": 0.0, "largest_move_of_a_host_atom_Å": 0.31, "the_cell's_moment_μB": 0, "highest_filled_orbital": {"eV": 1.55, "percent_on_the_guest": 34}, "lowest_empty_orbital": {"eV": 4.36, "percent_on_the_guest": 0}}}}, "HSE06": {"moments_and_shares": "Hirshfeld's and Voronoi's, in our DFT code", "nearest_atoms_of_the_replaced_atom_Å": {"O": [2.1, 2.1, 2.1, 2.1, 2.11, 2.11]}, "by_charge": {"+1": {"is_settled": false, "nearest_atoms_Å": {"O": [2.11, 2.11, 2.12, 2.12, 2.15, 2.3]}, "guest_off_its_site_Å": 0.13, "largest_move_of_a_host_atom_Å": 0.18, "the_cell's_moment_μB": 1, "moment_on_the_guest_μB": 0.01, "highest_filled_orbital": {"eV": -0.17, "percent_on_the_guest": 0}, "lowest_empty_orbital": {"eV": 1.32, "percent_on_the_guest": 0}}, "0": {"is_settled": false, "nearest_atoms_Å": {"O": [2.13, 2.14, 2.15, 2.15, 2.15, 2.15]}, "guest_off_its_site_Å": 0.0, "largest_move_of_a_host_atom_Å": 0.06, "the_cell's_moment_μB": 0, "highest_filled_orbital": {"eV": -0.15, "percent_on_the_guest": 0}, "lowest_empty_orbital": {"eV": 4.18, "percent_on_the_guest": 28}}, "-2": {"is_settled": false, "nearest_atoms_Å": {"O": [2.33, 2.33, 2.41, 2.41, 2.41, 2.41]}, "guest_off_its_site_Å": 0.0, "largest_move_of_a_host_atom_Å": 0.32, "the_cell's_moment_μB": 0, "highest_filled_orbital": {"eV": 1.76, "percent_on_the_guest": 31}, "lowest_empty_orbital": {"eV": 5.49, "percent_on_the_guest": 0}}}}, "DD-RSH-CAM": {"moments_and_shares": "Hirshfeld's and Voronoi's, in our DFT code", "nearest_atoms_of_the_replaced_atom_Å": {"O": [2.09, 2.09, 2.09, 2.09, 2.11, 2.11]}, "by_charge": {"+2": {"is_settled": false, "nearest_atoms_Å": {"O": [2.03, 2.05, 2.08, 2.14, 2.15, 2.37]}, "guest_off_its_site_Å": 0.35, "largest_move_of_a_host_atom_Å": 1.16, "the_cell's_moment_μB": 0, "highest_filled_orbital": {"eV": -0.15, "percent_on_the_guest": 0}, "lowest_empty_orbital": {"eV": 5.04, "percent_on_the_guest": 31}}, "+1": {"is_settled": false, "nearest_atoms_Å": {"O": [2.09, 2.09, 2.11, 2.11, 2.14, 2.3]}, "guest_off_its_site_Å": 0.14, "largest_move_of_a_host_atom_Å": 0.19, "the_cell's_moment_μB": 1, "moment_on_the_guest_μB": 0.01, "highest_filled_orbital": {"eV": -0.17, "percent_on_the_guest": 0}, "lowest_empty_orbital": {"eV": 3.29, "percent_on_the_guest": 1}}, "0": {"is_settled": false, "nearest_atoms_Å": {"O": [2.13, 2.13, 2.14, 2.14, 2.14, 2.14]}, "guest_off_its_site_Å": 0.0, "largest_move_of_a_host_atom_Å": 0.05, "the_cell's_moment_μB": 0, "highest_filled_orbital": {"eV": -0.15, "percent_on_the_guest": 0}, "lowest_empty_orbital": {"eV": 5.44, "percent_on_the_guest": 27}}, "-2": {"is_settled": false, "nearest_atoms_Å": {"O": [2.33, 2.33, 2.42, 2.41, 2.41, 2.42]}, "guest_off_its_site_Å": 0.0, "largest_move_of_a_host_atom_Å": 0.33, "the_cell's_moment_μB": 0, "highest_filled_orbital": {"eV": 2.12, "percent_on_the_guest": 33}, "lowest_empty_orbital": {"eV": 6.67, "percent_on_the_guest": 0}}}}}, "structure": {"host": {"relaxed_in": "r²SCAN", "relaxed_by": "our DFT code", "cell": {"a": 6.855, "b": 6.871, "c": 3.238}, "sites": [["Hf", "2a", 0, 0, 0], ["Zr", "2c", 0.5, 0, 0.5], ["O", "4g", 0.3043, 0, 0], ["O", "4j", 0, 0.1935, 0.5]], "starting_structure": "a calculated one from the Materials Project"}, "defect_in_r²SCAN": {"supercell_vectors_Å": [[6.855, -6.871, 0.0], [-6.855, -6.871, 0.0], [0.0, 0.0, -9.715]], "the_16_nearest_atoms_from_the_guest_by_charge_Å": {"+1, not settled": [["O", 1.29, 0.0, 1.69], ["O", -0.11, -2.13, 0.04], ["O", -0.11, 2.13, 0.04], ["O", 1.32, 0.0, -1.68], ["O", -1.46, 0.0, -1.6], ["O", -1.48, 0.0, 1.71], ["Zr", -0.13, 0.0, -3.2], ["Zr", 0.04, 0.0, 3.36], ["O", 3.34, -1.32, 0.03], ["O", 3.35, 1.32, 0.03], ["Hf", 3.38, 0.0, -1.6], ["O", -3.5, 1.32, 0.05], ["O", -3.5, -1.32, 0.05], ["Hf", 3.37, 0.0, 1.65], ["Hf", -0.1, -3.45, -1.6], ["Hf", -0.1, 3.45, -1.6]], "0": [["O", 0.0, 2.14, 0.0], ["O", 0.0, -2.14, 0.0], ["O", 1.38, 0.0, -1.67], ["O", -1.38, 0.0, -1.67], ["O", -1.38, 0.0, 1.67], ["O", 1.38, 0.0, 1.67], ["Zr", 0.0, 0.0, -3.25], ["Zr", 0.0, 0.0, 3.25], ["O", 3.43, 1.32, 0.0], ["O", -3.43, -1.32, 0.0], ["O", 3.43, -1.32, 0.0], ["O", -3.43, 1.32, 0.0], ["Hf", 3.44, 0.0, -1.62], ["Hf", -3.44, 0.0, -1.62], ["Hf", -3.44, 0.0, 1.62], ["Hf", 3.44, 0.0, 1.62]], "-2": [["O", 0.0, -2.32, 0.0], ["O", 0.01, 2.32, 0.0], ["O", -1.48, 0.0, 1.89], ["O", -1.49, 0.0, -1.89], ["O", 1.48, 0.0, 1.89], ["O", 1.48, 0.0, -1.9], ["Zr", 0.0, 0.0, -3.25], ["Zr", 0.0, 0.0, 3.25], ["O", 3.41, 1.32, 0.0], ["O", 3.41, -1.32, 0.0], ["O", -3.41, -1.32, 0.0], ["O", -3.42, 1.32, 0.0], ["Hf", 3.44, 0.0, -1.63], ["Hf", 3.45, 0.0, 1.63], ["Hf", -3.45, 0.0, -1.64], ["Hf", -3.45, 0.0, 1.64]]}}}, "notes": {"on all the methods": ["Charges from +2 to −2 were calculated, in a supercell of 72 atoms whose images lie 9.7 Å apart. There, at one mean-value k-point, away from Γ, VASP relaxed 38 defect structures with PBEsol, and then, with r²SCAN, the best at each charge that the defect held. A relaxation stops, often at its first step in the second functional, once it is predicted to gain under 4 meV more in the first or 8 meV in the second (16 after its first step), and that gain is counted. One that runs out of steps may have up to 50 meV left. The size correction (after Kumagai and Oba) uses a static permittivity of 27 to 32 by axis. Of the structures in PBEsol, 12 began from random distortions, at charges of 0, −1 and −2. Where PBEsol left other forms near the best there, the lowest few were relaxed in r²SCAN too. Last, three in PBEsol began from the best structure of a nearby charge. That stage found no clearly lower state that is counted.", "Spin–orbit coupling is left out, and could move a level in the 6p shell of Pb by half an eV or more, though hardly one in its 6s shell.", "An electron that might trap itself beside it wasn't sought.", "Only the nearest neighbours are listed, so longer bonds may be left out.", "Every value leaves out spin–orbit coupling, which in r²SCAN hardly changes the host's gap.", "The host was relaxed with its symmetry kept. On a coarser k-mesh that both codes took, VASP's gap with the supercell's PAW files differs from our DFT code's in HSE06 by −0.014 eV (−0.3%), and in DD-RSH-CAM by −0.007 eV (−0.1%).", "DD-RSH-CAM's share of exact exchange comes from the electronic permittivity in r²SCAN, and wasn't made self-consistent. Fitted to the screening in the random-phase approximation on r²SCAN's bands, its inverse range is 1.44 Å⁻¹.", "The search can still miss a lower structure. In 91 settled defects of a random sample, twelve further random starting structures at each charge that they held lowered the least energy at some Fermi level by over 0.1 eV in 11, in r²SCAN's first supercell. The median of those falls was 0.4 eV (17% of the gap), and the largest 1.9 eV. Counting unstable charges too, 27 of 424 states fell by over 0.1 eV. This record's values include no such further random structures.", "To scale any error here, 0.1 eV is 1.9% of this crystal's gap in HSE06. The tests and other runs of ours that the methods' notes cite mostly used earlier builds of the programs."], "on r²SCAN": ["Aligned by the mean electrostatic potential, HSE06's valence-band top lies 0.70 eV below r²SCAN's, and its conduction-band bottom 0.42 eV above r²SCAN's, whose gap is 4.17 eV with the supercell's settings. Unless it is said below, a deep level stays put while those edges move, so its depth changes by that edge's shift.", "With r²SCAN, VASP also relaxed the states that are stable or nearly so in a larger supercell, of 144 atoms whose images lie 13.7 Å apart, and corrected them likewise. That changed their energies by −0.04 eV at +1 with the hole trapped, 0.00 eV at 0, 0.00 eV at −1 and −0.02 eV at −2. The results include those changes, while the structures and the relaxation that follows a capture are the first cell's. Any other charge takes the change of the nearest one that was repeated without a trapped carrier. Counting from the valence-band top, the first cell alone gave (+1/0) at 0.25 eV; (0/−2) at 2.91 eV. Not all of that is settled.", "The level (0/−2) takes more than one electron at once (negative U), and there the charge −1 lies 0.19 eV higher.", "At a charge of 0, it has 6 O at 2.16 Å, where Zr had 6 O at 2.10 Å. At a charge of −2, it has 6 O at 2.32 to 2.41 Å, where Zr had 6 O at 2.10 Å. At a charge of +1 the defect has the localised hole. 69% of its orbital is on one O. The O's bond to Hf, of 2.06 Å, lengthens by 0.11 Å, its bond to Zr, of 2.10 Å, lengthens by 0.14 Å, and its bond to Pb, of 2.16 Å, lengthens by 0.10 Å.", "At a charge of +2 it or the atoms near it can rearrange, but the best such structure that was found misses being stable by 0.58 eV where it comes nearest: it has 6 O at 2.04 to 2.38 Å, where Zr had 6 O at 2.10 Å, and lies 0.4 Å off the site, and one O atom has moved 1.1 Å off its site, and two O have formed a bond of 1.53 Å.", "These energies put the crystal 53 meV per atom above its competing phases of other formulas, so it is taken as level with them, which narrows the chemical potentials' range or fixes them.", "Of that relaxation, 0.33 eV is the correction for the cell's size, mostly for the ions' polarisation beyond it. The motion and its forces are only those within the cell. By the forces that set off that motion, the phonons' mean energy is 68 meV, and so the Huang–Rhys factor is 13. That makes the band 0.58 eV wide at half its height in the cold, and 0.62 eV at 300 K. The two states' parabolas cross 0.92 eV up, which is the classical barrier to capture without light. Any error in HSE06's gap passes into these energies. That isn't among the levels above, since the state at a charge of −1 misses being stable by 0.19 eV where it comes nearest. In that state, with one unpaired electron and 33% of the atoms' spin on one Pb, it has 6 O at 2.24 to 2.30 Å, where Zr had 6 O at 2.10 Å. Stiff modes rule the phonons' mean energy, so the Huang–Rhys factor is a lower bound. The hole is taken from its band's edge, though by this method it first traps itself in this crystal, by 0.34 eV, which would lower the zero-phonon line by as much. In our tests of an earlier version of this method in GaN, emission peaks were 0.15 to 0.9 eV too low, or 4 to 26% of its gap.", "A hole traps itself beside it by 0.28 eV, and in the perfect crystal by 0.34 eV, so the defect hardly binds it, and the energy and levels at a charge of +1 aren't counted.", "These numbers aren't settled, and are only for information. With the Fermi level at the valence-band top, the formation energy came out at 1.09 eV at a charge of +2 and 0.51 eV at +1. A localised carrier's energy is from an orbital of the distorted cell without it, and moves with its band edge from r²SCAN to HSE06. Counted from the valence-band top, the runs put the level (+1/0) at 0.28 eV.", "O₂ is taken as no richer than at 1000 K and 1 bar, and all else is at 0 K. With the Fermi level less than 2.00 eV below the conduction-band bottom its energy is below zero, so it would form until it had pushed the Fermi level back. No growth is in equilibrium with so unstable a crystal. ", "HSE06 often makes so wide a gap too narrow, by a few tenths of an eV or, in the widest, by over 2 eV, so levels may lie further from one edge or both than is given, and one just inside the true gap may be missed. The edges' error also passes into the formation energies of charged states, and of those with a shallow or localised carrier.", "The chemical potentials rest on energies at 0 K in r²SCAN, by our DFT code, of the elements, the host and any competing phases, each relaxed within its symmetry and searched for lower magnetic states in small cells. Those phases were picked from lists of known and predicted crystals by earlier calculations and learned potentials' estimates, so one may have been missed. Unmeasured cells that seem to be only the host with a little of the guest weren't counted."], "on HSE06": ["Our DFT code then relaxed the perfect cell and six of the defect's structures in HSE06, on the same lattice. The perfect cell's atoms moved by up to 0.01 Å, which gained 0.09 eV, and the defect's structures were given the same moves beforehand. The valence-band top and the gap of 5.36 eV are HSE06's by our DFT code for the crystal's own cell, whose atoms were relaxed likewise, but on a k-mesh and with its symmetry kept. That widened the gap by 0.06 eV.", "The study in r²SCAN has these doubts. A hole traps itself beside it by 0.28 eV, and in the perfect crystal by 0.34 eV, so the defect hardly binds it, and the energy and levels at a charge of +1 aren't counted. The hybrid started only from its structures, so a level beside a charge of +1 isn't settled here either.", "At each structure's end our DFT code searched for a lower electronic state, with the net spin free. The atoms were held in that search, so it can miss a state that is lower only once they have moved. For the states that count it found none more than 0.03 eV lower.", "With r²SCAN, VASP also relaxed the states that are stable or nearly so in a larger supercell, of 144 atoms whose images lie 13.7 Å apart, and corrected them likewise. That changed their energies by −0.04 eV at +1, 0.00 eV at 0, 0.00 eV at −1 and −0.02 eV at −2. HSE06 wasn't run in that cell, and its energies at those charges are given the same changes. Any other charge takes the change of the nearest one that was repeated without a trapped carrier. Where its own hole is spread and not trapped, that state takes the change of the one without it.", "As the Fermi level rises through the gap, the defect's charge seems to go from +1 to 0, then −2. (+1/0) isn't settled, and came out 0.12 eV above the valence-band top and 5.24 eV below the conduction-band bottom. (0/−2) lies 2.98 eV above the valence-band top and 2.38 eV below the conduction-band bottom. It takes more than one electron at once (negative U), and there the charge −1 lies 0.27 eV higher.", "Counting from the valence-band top, the study from r²SCAN's energies, in HSE06's gap of 5.30 eV on r²SCAN's structure, has (+1/0) at 0.28 eV; (0/−2) at 2.90 eV. That study's energy at a charge of +1 isn't plain r²SCAN's, whose self-interaction tends to spread a carrier. The trapped hole's energy is taken from its orbital, as calculated in the same structure without that carrier. Not all of that study's levels are settled.", "At a charge of 0, it has 6 O at 2.15 Å, where Zr had 6 O at 2.10 Å. At a charge of +1, with one unpaired electron and 80% of the atoms' spin on one O, it has 6 O at 2.11 to 2.30 Å, where Zr had 6 O at 2.10 Å. At a charge of −2, it has 6 O at 2.33 to 2.41 Å, where Zr had 6 O at 2.10 Å.", "At a charge of +2 it can rearrange, but the best such structure that was found misses being stable by 0.11 eV where it comes nearest: it has 6 O at 2.03 to 2.38 Å, where Zr had 6 O at 2.10 Å, and lies 0.4 Å off the site, and one O atom has moved 1.1 Å off its site, and two O have formed a bond of 1.49 Å.", "The defect's own relaxation in HSE06 gained 0.03 eV at +2, 0.03 eV at +1, 0.00 eV at 0, 0.00 eV at −1 and 0.01 eV at −2.", "The following capture's numbers are only for information, and aren't settled, since one of its two states isn't counted as stable. The atoms then move, by 1.4 amu^½ Å in mass-weighted distance, and give 1.10 eV to phonons, so the emission peaks at 1.61 eV. Of that relaxation, 0.33 eV is the correction for the cell's size, mostly for the ions' polarisation beyond it. The motion and its forces are only those within the cell. By the forces that set off that motion, the phonons' mean energy is 69 meV, and so the Huang–Rhys factor is 16. That makes the band 0.65 eV wide at half its height in the cold, and 0.70 eV at 300 K. The two states' parabolas cross 0.59 eV up, which is the classical barrier to capture without light. Any error in HSE06's gap passes into these energies. That isn't among the levels above, since the state at a charge of −1 misses being stable by 0.27 eV where it comes nearest. In that state, with one unpaired electron and 32% of the atoms' spin on one Pb, it has 6 O at 2.23 to 2.28 Å, where Zr had 6 O at 2.10 Å.", "HSE06 often makes so wide a gap too narrow, by a few tenths of an eV or, in the widest, by over 2 eV, so levels may lie further from one edge or both than is given, and one just inside the true gap may be missed.", "The search can miss holes that are trapped on separate anions, and the hybrid was given a further start for them only where its notes say so, on one choice of atoms. So a state with several holes may lie lower than any here, by some tenths of an eV or more, which would move or add levels on the valence band's side."], "on DD-RSH-CAM": ["Our DFT code then relaxed the perfect cell and six of the defect's structures in DD-RSH-CAM, on the same lattice. The perfect cell's atoms moved by up to 0.02 Å, which gained 0.13 eV, and the defect's structures were given the same moves beforehand. The valence-band top and the gap of 6.52 eV are DD-RSH-CAM's by our DFT code for the crystal's own cell, whose atoms were relaxed likewise, but on a k-mesh and with its symmetry kept. That widened the gap by 0.09 eV. DD-RSH-CAM's share of exact exchange falls from 100% at short range to 22% at long range, which is the inverse of the crystal's electronic permittivity, and is half way between at 0.3 Å. Where a band edge is made of d levels whose shell isn't full, DD-RSH-CAM's gap can be far too wide: by 1 to 3 eV in the monoxides from MnO to NiO (Liu et al., 2020, J. Phys.: Condens. Matter 32, 015502). In our tests it is 0.7 eV too wide in TiO₂, whose shell is empty, and in LiCoO₂, whose cobalt has no moment, it is 6.5 eV where HSE06 gives 4.2.", "The study in r²SCAN has these doubts. A hole traps itself beside it by 0.28 eV, and in the perfect crystal by 0.34 eV, so the defect hardly binds it, and the energy and levels at a charge of +1 aren't counted. The hybrid started only from its structures, so a level beside a charge of +1 isn't settled here either.", "At a charge of +2, some of the holes are in a bond between the host's own O atoms. In DD-RSH-CAM the lowest such bond that we found in the perfect crystal, calculated likewise, has its own level (+2/0) 0.93 eV above the valence-band top. The defect's state in DD-RSH-CAM lies 0.36 eV higher than it would with such holes in such bonds far away (by that bond's energy in the first supercell), so they are taken as the host's, and that method counts no charge from +2 up. Whether a charge more positive than +1 is stable isn't known.", "At each structure's end our DFT code searched for a lower electronic state, with the net spin free. The atoms were held in that search, so it can miss a state that is lower only once they have moved. For the states that count it found none more than 0.03 eV lower.", "With r²SCAN, VASP also relaxed the states that are stable or nearly so in a larger supercell, of 144 atoms whose images lie 13.7 Å apart, and corrected them likewise. That changed their energies by −0.04 eV at +1, 0.00 eV at 0, 0.00 eV at −1 and −0.02 eV at −2. DD-RSH-CAM wasn't run in that cell, and its energies at those charges are given the same changes. Any other charge takes the change of the nearest one that was repeated without a trapped carrier. Where its own hole is spread and not trapped, that state takes the change of the one without it.", "As the Fermi level rises through the gap, the defect's charge seems to go from +2 to +1, then 0, then −2. (+2/+1) isn't settled, and came out 0.38 eV above the valence-band top and 6.14 eV below the conduction-band bottom. (+1/0) isn't settled, and came out 1.10 eV above the valence-band top and 5.42 eV below the conduction-band bottom. (0/−2) lies 3.77 eV above the valence-band top and 2.75 eV below the conduction-band bottom. It takes more than one electron at once (negative U), and there the charge −1 lies 0.30 eV higher.", "Counting from the valence-band top, the study from r²SCAN's energies, in HSE06's gap of 5.3 eV, has (+1/0) at 0.28 eV; (0/−2) at 2.90 eV. That puts (+1/0) 5.02 eV and (0/−2) 2.40 eV below HSE06's conduction-band bottom. That study's energy at a charge of +1 isn't plain r²SCAN's, whose self-interaction tends to spread a carrier. The trapped hole's energy is taken from its orbital, as calculated in the same structure without that carrier. Not all of that study's levels are settled.", "At a charge of 0, it has 6 O at 2.14 Å, where Zr had 6 O at 2.09 Å. At a charge of +1, with one unpaired electron and 86% of the atoms' spin on one O, it has 6 O at 2.09 to 2.30 Å, where Zr had 6 O at 2.09 Å. At a charge of +2, it has 6 O at 2.03 to 2.37 Å, where Zr had 6 O at 2.09 Å, and lies 0.4 Å off the site, and one O atom has moved 1.2 Å off its site, and two O have formed a bond of 1.46 Å. At a charge of −2, it has 6 O at 2.33 to 2.42 Å, where Zr had 6 O at 2.09 Å.", "The defect's own relaxation in DD-RSH-CAM gained 0.08 eV at +2, 0.08 eV at +1, 0.01 eV at 0, 0.01 eV at −1 and 0.02 eV at −2.", "The following capture's numbers are only for information, and aren't settled, since one of its two states isn't counted as stable. At a charge of −2 the defect can capture a hole from the valence-band top, which frees 3.47 eV. The atoms then move, by 1.5 amu^½ Å in mass-weighted distance, and give 1.13 eV to phonons, so the emission peaks at 2.34 eV. Of that relaxation, 0.34 eV is the correction for the cell's size, mostly for the ions' polarisation beyond it. The motion and its forces are only those within the cell. By the forces that set off that motion, the phonons' mean energy is 68 meV, and so the Huang–Rhys factor is 17. That makes the band 0.65 eV wide at half its height in the cold, and 0.70 eV at 300 K. The two states' parabolas cross 1.2 eV up, which is the classical barrier to capture without light. Any error in DD-RSH-CAM's gap passes into these energies. This capture is at the level (−1/−2), 3.47 eV above the valence-band top and 3.05 eV below the conduction-band bottom. That isn't among the levels above, since the state at a charge of −1 misses being stable by 0.30 eV where it comes nearest. In that state, with one unpaired electron and 33% of the atoms' spin on one Pb, it has 6 O at 2.24 to 2.28 Å, where Zr had 6 O at 2.09 Å.", "The search can miss holes that are trapped on separate anions, and the hybrid was given a further start for them only where its notes say so, on one choice of atoms. So a state with several holes may lie lower than any here, by some tenths of an eV or more, which would move or add levels on the valence band's side.", "This Pb has no valence electron left to give once the defect's charge is 0, so at +2 the further holes are on the host's atoms."]}, "run_times": ["HSE06 single point, with a search for lower states, in our DFT code, 2 runs (72 atoms): 493 to 632 s each on 8 vCPUs (AMD EPYC).", "HSE06 relaxation, with a search for lower states, in our DFT code, 7 runs (72 atoms): 308 to 1,869 s each on 8 vCPUs (AMD EPYC, Intel Xeon).", "HSE06 band edges of the host in our DFT code (6 atoms): 9 s on 16 vCPUs (AMD EPYC).", "HSE06 relaxation of the host's own cell in our DFT code (6 atoms): 38 s on 8 vCPUs (Intel Xeon).", "HSE06 band edges of the host in our DFT code (6 atoms): 15 s on 8 vCPUs (AMD EPYC).", "DD-RSH-CAM single point, with a search for lower states, in our DFT code, 2 runs (72 atoms): 762 to 1,797 s each on 8 vCPUs (AMD EPYC, Intel Xeon).", "DD-RSH-CAM relaxation, with a search for lower states, in our DFT code, 7 runs (72 atoms): 475 to 4,618 s each on 8 vCPUs (AMD EPYC, Intel Xeon).", "DD-RSH-CAM band edges of the host in our DFT code (6 atoms): 15 s on 16 vCPUs (AMD EPYC).", "DD-RSH-CAM relaxation of the host's own cell in our DFT code (6 atoms): 37 s on 8 vCPUs (AMD EPYC).", "DD-RSH-CAM band edges of the host in our DFT code (6 atoms): 45 s on 8 vCPUs (Intel Xeon).", "HSE06 single point of a reference in our DFT code, 2 runs (1 to 2 atoms): 18 to 41 s each on 8 vCPUs (AMD EPYC).", "r²SCAN single point, with a search for lower states, in our DFT code, 4 runs (72 atoms): 51 to 77 s each on 8 vCPUs (AMD EPYC, Intel Xeon).", "r²SCAN single point of a reference in our DFT code, 2 runs (1 to 2 atoms): 4 to 8 s each on 8 vCPUs (AMD EPYC).", "G₀W₀ of the host in our DFT code (6 atoms): 7 s on 16 vCPUs (AMD EPYC).", "G₀W₀ of a doped supercell in our DFT code, 2 runs (72 atoms): 63 s each on 16 vCPUs (Intel Xeon)."]}